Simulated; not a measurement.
{"formula": "Ni3Ru2Ir4", "space_group": "C2/m", "property": "electric field gradients and quadrupole couplings", "method": {"name": "r²SCAN", "program": "our DFT code", "known_error": "These runs use's own PAW data, which differ from the ground state's."}, "notes": ["The gradients are for atoms at rest. Vzz is the tensor's principal value of largest size. A coupling is the size of eQVzz/h, for the isotope's tabulated quadrupole moment Q (Stone, IAEA, INDC(NDS)-0833, 2021). A site's number counts its element's sites in the structure's order.", "Spin–orbit coupling is left out, which can move the gradients at and beside Ir. In our tests it moved some heavy elements' by next to nothing, and Bi's in Bi₂Se₃ by over half."], "caution": "Some of these results are doubtful; see the notes after them.", "values": {"sites": {"Ni1": {"Vzz_1e21_V_per_m2": -1.99, "asymmetry": 0.22, "isotope": "61Ni", "quadrupole_coupling_size_MHz": 7.8, "highest_NQR_line_MHz": 3.93}, "Ni2": {"Vzz_1e21_V_per_m2": -1.59, "asymmetry": 0.53, "isotope": "61Ni", "quadrupole_coupling_size_MHz": 6.22, "highest_NQR_line_MHz": 3.25}, "Ru": {"Vzz_1e21_V_per_m2": 2.85, "asymmetry": 0.95, "isotope": "101Ru", "quadrupole_coupling_size_MHz": 31.8, "highest_NQR_line_MHz": 8.46}, "Ir1": {"Vzz_1e21_V_per_m2": -5.56, "asymmetry": 0.95, "Vzz_axis": "along its bonds to Ni and Ru", "isotope": "191Ir", "quadrupole_coupling_size_MHz": 110, "highest_NQR_line_MHz": 62.6}, "Ir2": {"Vzz_1e21_V_per_m2": 4.49, "asymmetry": 0.55, "Vzz_axis": "at 37° to its shortest bond (to Ni)", "isotope": "191Ir", "quadrupole_coupling_size_MHz": 88.6, "highest_NQR_line_MHz": 46.5}}}, "structure": {"cell": {"a": 8.433, "b": 3.704, "c": 7.882, "beta": 109.43}, "sites": [["Ni", "2a", 0, 0, 0], ["Ni", "4i", 0.3324, 0, 0.4431], ["Ru", "4i", 0.3324, 0, 0.775], ["Ir", "4i", 0.0064, 0, 0.3407], ["Ir", "4i", 0.3359, 0, 0.1112]], "relaxed_in": "r²SCAN", "starting_structure": "a calculated one from the Alexandria database"}, "ground_state": {"method": "r²SCAN", "program": "our DFT code", "energy_above_hull_meV_per_atom": 57, "magnetic_order": "none"}, "notes_on_the_results": {"notes": ["By Löwdin's projections in our DFT code, Ir1's d orbitals hold 7.91 electrons, and dxy + dx²−y² − (dxz + dyz)/2 − dz² is −0.10, with z along the axis of Vzz; Ir2's d orbitals hold 7.88 electrons, and dxy + dx²−y² − (dxz + dyz)/2 − dz² is −0.04, with z along the axis of Vzz. These counts move charge from anions to cations, so they compare only between sites with like neighbours, and to about 0.03 electron. A positive imbalance makes Vzz more positive, but uneven p orbitals, which aren't counted, often outweigh it.", "The gradient at Ir1 and Ir2 is less sure than the known error says.", "The gradient at Ni1 and Ni2 is less sure than the known error says. In our repeats of gradients over 0.3 × 10²¹ V/m² that passed our other checks, our DFT code's and VASP's sizes differed by over a quarter at 17 of 48 sites of Ni, against 4% of the sites of most other elements.", "At Ni1, Ni2 and Ru, a coarser mesh of k-points may change the gradient by up to a quarter, or by 0.04 × 10²¹ V/m² where it is small.", "Where the asymmetry is near 1, Vzz's sign and axis say little."]}, "run_times": {"this_property": ["Our DFT code, r²SCAN single point with electric field gradients (9 atoms, 3,456 k-points): 43 s on 16 vCPUs (Intel Xeon).", "Our DFT code, r²SCAN single point with electric field gradients on a coarser k-mesh as a check (9 atoms, 1,701 k-points): 67 s on 4 vCPUs (Intel Xeon).", "Our DFT code, r²SCAN single point (9 atoms, 800 k-points): 33 s on 16 vCPUs (AMD EPYC).", "Together these used 25 vCPU-minutes."]}}